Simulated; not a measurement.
{"formula": "Rb2Mn(SO4)F3", "space_group": "P2_1/c", "property": "band gap", "method": {"name": "HSE06, without phonons or spin–orbit coupling", "program": "dft", "known_error": "In our tests on 44 magnetic insulators of 3d metals, HSE06 missed the measured gap, mostly an edge of absorption, by 0.7 eV on average, and was usually too wide."}, "notes": ["Excitations within a partly filled d shell can absorb light far below this gap.", "Coordinates of k are in the reciprocal axes of the conventional cell.", "The remaining notes are on the crystal's structure and ground state.", "r²SCAN+U can choose the wrong magnetic order, or give one to a crystal that really has none."], "values": {"band_gap_eV": 3.6, "gap_type": "indirect", "valence_top_at": "zone-boundary point k = (0.5, 0.5, 0)", "conduction_bottom_at": "zone-boundary point k = (0, 0.5, 0.5)", "least_direct_gap_eV": 3.65, "least_direct_gap_at": "zone-boundary point k = (0.5, 0.5, 0)", "sizes_of_the_largest_moments_within_atomic_spheres_μB": {"Mn": 3.27}}, "structure": {"cell": {"a": 7.322, "b": 11.139, "c": 8.813, "beta": 92.64}, "sites": [["Rb", "4e", 0.1967, 0.19, 0.3267], ["Rb", "4e", 0.2961, 0.6897, 0.8222], ["Mn", "2a", 0, 0, 0], ["Mn", "2b", 0.5, 0, 0], ["S", "4e", 0.2502, 0.0013, 0.6957], ["O", "4e", 0.106, 0.0561, 0.788], ["O", "4e", 0.175, 0.5971, 0.103], ["O", "4e", 0.3353, 0.0953, 0.6076], ["O", "4e", 0.394, 0.5552, 0.3043], ["F", "4e", 0.0274, 0.6587, 0.455], ["F", "4e", 0.239, 0.0036, 0.1011], ["F", "4e", 0.4793, 0.1583, 0.9448]], "relaxed_in": "r²SCAN+U (U = 1.7 eV on Mn)", "starting_structure": "a measured one from the Crystallography Open Database"}, "ground_state": {"method": "r²SCAN+U", "program": "dft", "energy_above_hull_meV_per_atom": 0, "band_gap_eV": 1.98, "magnetic_order": "antiferromagnetic"}, "run_times": {"this_property": ["HSE06 single point with band energies (44 atoms, 12 k-points, bands at 6 k-points, spin-polarised): 67 s on 32 vCPUs (AMD EPYC)."]}}